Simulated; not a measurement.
{"step": "Zn(hfac)* → Zn* + hfac*", "abbreviations": {"hfac": "hexafluoroacetylacetonate, C5HO2F6"}, "face": "Ru(0001)", "about": "Part of a network of reactions for the thermal atomic layer deposition of Ru on itself. The slab was cut from the crystal at rev-vdW-DF2's lattice (a = 2.711, c = 4.276 Å), and is 6.4 Å thick, with its lowest 50% of atoms held. In rev-vdW-DF2's tests of this slab with Cl, CO and an adatom, a finer k-mesh than the energies' moved an energy of adsorption by up to 0.01 eV (0.5%), a wider cell (where the site was the same) by 0.01 eV (0.6%), and more held layers by 0.07 eV (3.3%), where the percentages are of those energies' mean size.", "method": "Plane-wave PAW DFT in our DFT code. rev-vdW-DF2 made the structures and vibrations, from starts that learned potentials proposed, and r²SCAN+rVV10, optB88-vdW and RPBE are single points on those structures. optB88-vdW is close kin to rev-vdW-DF2, so their agreement shows little, and RPBE has no dispersion, so it binds large fragments too weakly. A star marks what is adsorbed. Each fragment is alone in its cell on a clean face, where a film that grows is crowded and rough. Energies are electronic, with no zero-point energy unless they say so. The slab is Ru100, with its lowest 50 atoms held, in a cell of 1.59 nm² by 25 Å, with a dipole correction. Its k-mesh is 2×2 shifted for structures and 3×3 shifted for energies, which are extrapolated from a Gaussian smearing of 0.2 eV. Each energy had a search for lower electronic states. rev-vdW-DF2's also tested for a magnet, and the other methods have spin only where it found one. Wavenumbers are with the slab held still, so by the reduced mass the stretch of a bond to one of its atoms is too low, by up to about half where that atom is much the lighter. Reactants and products are each at their lowest found, and apart, from runs that aren't among those timed here. Atoms count as bonded within 1.22 times the sum of their covalent radii plus 0.1 Å, and hollows of different stacking aren't told apart.", "search": "The learned potential PET-MAD began 32 scans, and refined the lowest, which it also tried at 24 other places. Another learned potential climbed from 32 copies of the lowest tops. DFT tried 2 of the lowest paths, and a lower one may exist. Moves between sites and conformers are taken to be faster than the step. One calculator jumped between all these structures, which is the likely cause of any warning on its trajectory's energy.", "known_errors": ["Against 15 barriers of small molecules on Ru, Rh, Ir and NiAl, derived from measurements (three are those of functionals that match molecular beams, one of them RPBE), the mean absolute error was 0.41 eV (46% of the mean size) in rev-vdW-DF2, 0.50 (55%) in r²SCAN+rVV10, 0.35 (39%) in optB88-vdW and 0.16 (18%) in RPBE. On average rev-vdW-DF2 put the 7 from the gas 0.56 eV (77%) too low, the 5 splittings on the surface 0.29 eV (31%) too low and the 3 recombinations 0.28 eV (22%) too high. In rev-vdW-DF2, 29 differences between them of over 0.2 eV (0.87 on average) were 58% off, and 86% had the right sign. So rev-vdW-DF2 missed our pass mark (0.2 eV and 25%, with differences under 50% off and 85% right in sign). RPBE met it. Trends between faces are barely tested. No measured case had a halogen, a precursor or a large ligand, or was on Mo or a silicide.", "In all 26 whole reactions that were checked against tabulated enthalpies (of metal halides, carbonyls and RuO₄), all four methods put the way from the gaseous precursor to the film too far uphill, by a mean 1.6 to 1.9 eV a molecule (47% to 57% of the mean size). Their spread doesn't show this error, and how it's shared among the steps is unknown.", "A random 162 steps were searched again on PET-MAD alone, about three times as hard and from another seed. In rev-vdW-DF2 its top was over 0.1 eV lower (about 14% of a typical barrier) in 24, and that much higher in 11. Only 10 of the lower ones were converged saddles that lead to the products, and those were at most 0.5 eV lower.", "As a test of the program alone, VASP made r²SCAN+rVV10 single points on the same structures for 1099 steps of smaller fragments without spin. Its barriers differed from our DFT code's by a mean 0.004 eV (0.6% of their mean size), and by at most 0.03."], "outcome": "The top is a saddle that was converged on DFT's forces, with a negative curvature along its mode. DFT relaxations from its two sides gave the structures before and after it. Those could stop at 0.05 eV/Å, so either may be a shelf and no true minimum. The Zn–O distance is already 2.36 Å in the minimum before this saddle, which is past what counts as a bond. ", "top_above_the_reactants_eV": {"rev-vdW-DF2": 0.09, "r²SCAN+rVV10": 0.24, "optB88-vdW": 0.11, "RPBE": 0.08, "range": "0.16 eV, 123% of their mean size (0.15 eV without RPBE)"}, "reaction_energy_eV": {"rev-vdW-DF2": -0.14, "r²SCAN+rVV10": -0.01, "optB88-vdW": -0.09, "RPBE": -0.15, "range": "0.14 eV, of values near zero (0.13 eV without RPBE)", "signs": "too near zero to tell"}, "rates": {"about": "By transition-state theory, at kT/h over the highest in free energy of the top and the two sides, with no tunnelling, diffusion or count of equivalent paths. Where two fragments meet, a constant is per site, and is to be multiplied by both coverages. The adsorbate's atoms vibrate harmonically on a rigid slab, with imaginary modes and those under 50 cm⁻¹ raised to that, which understates the entropy of what is loosely bound.", "°C": [200, 300, 400], "forward": {"rev-vdW-DF2_zero_point_change_to_the_top_eV": -0.02, "rev-vdW-DF2_prefactor_over_the_top_at_300_°C_per_s": "6.0e+12", "log10_rate_constant_per_s": {"rev-vdW-DF2": [11.9, 12.1, 12.2], "r²SCAN+rVV10": [10.4, 10.8, 11.1], "optB88-vdW": [11.8, 12.0, 12.1], "RPBE": [12.1, 12.3, 12.4], "range": [1.7, 1.5, 1.3], "range_without_RPBE": [1.5, 1.3, 1.1]}}, "backward": {"rev-vdW-DF2_zero_point_change_to_the_top_eV": -0.02, "rev-vdW-DF2_prefactor_over_the_top_at_300_°C_per_s": "3.1e+12", "log10_rate_constant_per_s": {"rev-vdW-DF2": [10.2, 10.6, 10.9], "r²SCAN+rVV10": [10.0, 10.5, 10.8], "optB88-vdW": [10.5, 10.9, 11.1], "RPBE": [10.2, 10.7, 10.9], "range": [0.5, 0.4, 0.3], "range_without_RPBE": [0.5, 0.4, 0.3]}}}, "in_rev-vdW-DF2": {"apart": {"Zn(hfac)*": "Zn to 3 Ru; O to 1 Ru (×2); C to 1 Ru (×3)", "Zn*": "Zn to 3 Ru", "hfac*": "O to 2 Ru (×2); C to 1 Ru (×2); C to 2 Ru"}, "along_the_path": {"before": {"eV_against_the_top_on_the_structures_mesh": 0.0, "parting_Zn1–O7_Å": 2.36, "bonded": "Zn to 3 Ru; O to 2 Ru; C to 1 Ru (×3); O to 1 Ru"}, "top": {"eV_against_the_top_on_the_structures_mesh": 0.0, "parting_Zn1–O7_Å": 2.53, "bonded": "Zn to 3 Ru; O to 2 Ru; C to 1 Ru (×3); O to 1 Ru"}, "after": {"eV_against_the_top_on_the_structures_mesh": -0.13, "parting_Zn1–O7_Å": 3.35, "bonded": "Zn to 3 Ru; O to 2 Ru (×2); C to 1 Ru (×2); C to 2 Ru"}}, "at_the_top": {"bonds_to_the_slab_Å": {"Zn1–Ru(s)": [2.56, 2.62, 2.67], "O2–Ru(s)": [2.14, 2.23], "C3–Ru(s)": [2.15], "C4–Ru(s)": [2.37], "C6–Ru(s)": [2.17], "O7–Ru(s)": [2.15]}, "own_bonds_Å": {"O2–C3": 1.39, "C3–C4": 1.47, "C4–C6": 1.45, "C6–O7": 1.37, "C6–C8": 1.53, "C8–F9": 1.35, "C8–F10": 1.38, "C8–F11": 1.35, "C3–C12": 1.53, "C12–F13": 1.36, "C12–F14": 1.36, "C12–F15": 1.36}, "bader_charge_e": -1.1, "bader_charges_e": {"Zn1": 0.37, "O2": -0.97, "C3": 0.43, "C4": -0.12, "C6": 0.49, "O7": -1.02, "C8": 1.7, "F9": -0.64, "F10": -0.65, "F11": -0.62, "C12": 1.73, "F13": -0.64, "F14": -0.64, "F15": -0.61}, "work_function_eV": {"clean": 5.29, "with_it": 5.28}, "d_band_centre_of_the_bonded_atoms_when_clean_eV": -1.46, "largest_move_of_a_slab_atom_Å": 0.09, "wavenumbers_cm-1": "24 52 54 59 60 67 70 91 102 155 160 189 220 232 250 296 317 358 367 376 432 457 487 510 543 557 607 631 678 725 756 766 879 952 967 1018 1058 1080 1088 1152 1163 1198 1240 1385 3068", "structure_Å": "Zn1 0.00 0.00 2.07; O2 -3.56 4.09 1.73; C3 -4.69 3.32 1.99; C4 -4.57 1.86 2.11; H5 -5.45 1.42 2.59; C6 -3.42 0.97 2.09; O7 -2.11 1.38 1.99; C8 -3.56 -0.21 3.04; F9 -4.81 -0.71 3.13; F10 -2.73 -1.26 2.68; F11 -3.17 0.13 4.29; C12 -5.55 3.95 3.09; F13 -6.70 3.27 3.29; F14 -5.88 5.24 2.82; F15 -4.88 3.96 4.27; Ru(s) 1.32 0.78 0.01; Ru(s) -0.07 -1.62 0.01; Ru(s) -1.49 0.82 0.02; Ru(s) -4.12 5.44 0.05; Ru(s) -2.76 3.16 -0.02; Ru(s) -5.54 3.09 0.03; Ru(s) -4.16 0.73 0.07"}}, "notes": ["Whatever has over nine atoms other than H is in a wider cell than the rest. Each energy is taken against its own cell's clean slab."], "doubts": ["Some of these results are doubtful; see the notes after them."], "notes_on_the_results": {"doubts": ["On a rigid slab the saddle has no imaginary mode, so its lowest one is left out of the rates."]}, "run_times": ["a search for a fragment's poses with the learned potential PET-MAD (115 atoms): 1,072 s on 16 vCPUs (AMD EPYC).", "a search for a step's saddles with the learned potential PET-MAD (115 atoms): 1,642 s on 16 vCPUs (AMD EPYC).", "rev-vdW-DF2 search for a saddle and its ends in our DFT code, with the learned potential PET-MAD choosing the steps, 4 runs (115 atoms): 397 to 1,896 s each on 16 vCPUs (AMD EPYC, Intel Xeon).", "rev-vdW-DF2 relaxation of a slab in our DFT code (100 atoms): 82 s on 16 vCPUs (AMD EPYC).", "rev-vdW-DF2 single point on a slab in our DFT code, with a search for lower electronic states, 3 runs (100 to 115 atoms): 47 to 854 s each on 16 vCPUs (AMD EPYC).", "r²SCAN+rVV10 single point on a slab in our DFT code, with a search for lower electronic states, 2 runs (100 to 115 atoms): 266 to 352 s each on 16 vCPUs (AMD EPYC).", "optB88-vdW single point on a slab in our DFT code, with a search for lower electronic states, 2 runs (100 to 115 atoms): 78 to 144 s each on 16 vCPUs (AMD EPYC).", "RPBE single point on a slab in our DFT code, with a search for lower electronic states, 2 runs (100 to 115 atoms): 54 to 287 s each on 16 vCPUs (AMD EPYC, Intel Xeon).", "searches for saddles and their ends with a learned potential, and not DFT (115 atoms): 25 s on one shared H100.", "rev-vdW-DF2 force constants of an adsorbate by finite differences in our DFT code, 3 runs (115 atoms): 1,269 to 1,485 s each on 16 vCPUs (AMD EPYC)."]}